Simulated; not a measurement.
{"formula": "YCu9Si2", "space_group": "I4_1/amd", "property": "relaxed structure and formation energy", "method": {"name": "r²SCAN", "program": "dft", "known_error": "On alloys and other crystals with few anions or none in our tests, it missed measured formation enthalpies by 0.05 eV per atom and volumes by 1.5% on average. Its competing phases and elements may have used any of our builds. Put on one zero, their energies agreed within 0.13 meV per atom in nine of ten, but about one magnetic run in fifty ended in another state."}, "notes": ["A learned potential took the relaxation's first steps, and DFT finished it. No distortion of lower symmetry was looked for, except any that an order of spins or orbitals brings, so the crystal may be unstable against one.", "The hull is built from a list of measured and predicted phases of these elements, in the same method. Most of those were relaxed by a learned potential and then loosely by DFT, which in a few left the potential's cell as it was.", "In our tests the cohesive energies of 22 transition metals missed by 0.4 eV per atom on average, and a compound carries its elements' errors in proportion.", "The states at the Fermi level are averaged over about 0.1 eV.", "A label such as Cu1 counts that element's sites, in the structure's order.", "The formation energy is relative to hcp Y (ferromagnetic in r²SCAN, unlike the real metal; the moments lower that metal by about 40 meV per Y atom), fcc Cu and diamond Si.", "Our list of phases has no other structure of this formula, so none was compared."], "values": {"formation_energy_eV_per_atom": -0.223, "energy_above_hull_meV_per_atom": 41, "cohesive_energy_eV_per_atom": 4.27, "band_gap_eV": 0.0, "states_at_fermi_level_per_eV_per_atom": 0.51, "unenhanced_sommerfeld_coefficient_mJ_per_K2_per_mol_of_atoms": 1.2, "density_g_per_cm3": 7.58, "volume_Å3_per_atom": 13.09, "magnetic_order": "none", "dimensions_of_bonding": 3, "is_polar": false, "nearest_neighbours_Å": {"Cu–Si": 2.39, "Y–Cu": 3.09}, "neighbours": {"Y": "18 Cu (8 at 3.09 and 10 at 3.19 Å) and 4 Si at 3.45 Å", "Cu1": "4 Si at 2.61 Å, 8 Cu at 2.66 Å and 2 Y at 3.19 Å", "Cu2": "2 Si at 2.39 and 2.43 Å, 8 Cu at 2.43 to 2.68 Å and 2 Y at 3.09 and 3.19 Å", "Si": "10 Cu (4 at 2.39, 4 at 2.43 and 2 at 2.61 Å) and 2 Y at 3.45 Å"}, "shortest_distances_of_other_pairs_Å": {"Si–Si": 3.85}, "lowest_mixture_of_other_formulas": [{"formula": "Cu", "share_of_atoms": 0.583}, {"formula": "YCu2Si2", "space_group": "I4/mmm", "share_of_atoms": 0.417, "formation_energy_eV_per_atom": -0.632, "structure_is_from": "the Materials Project"}], "energy_above_that_mixture_meV_per_atom": 41}, "structure": {"origin_choice": 2, "cell": {"a": 9.92, "c": 6.385}, "sites": [["Y", "4a", 0, 0.75, 0.125], ["Cu", "4b", 0, 0.25, 0.375], ["Cu", "32i", 0.1226, 0.0445, 0.1861], ["Si", "8d", 0, 0, 0.5]], "relaxed_in": "r²SCAN", "before_relaxation": {"source": "a calculated one from the Alexandria database", "space_group": "I4_1/amd", "origin_choice": 2, "cell": {"a": 10.05, "c": 6.427}, "sites": [["Y", "4a", 0, 0.75, 0.125], ["Cu", "4b", 0, 0.25, 0.375], ["Cu", "32i", 0.1223, 0.0454, 0.1852], ["Si", "8d", 0, 0, 0.5]]}}, "notes_on_the_results": {"notes": ["The relaxed crystal is itself among the listed phases, one from Alexandria.", "No lower state came from starting with parallel spins."]}, "run_times": {"relaxation_and_ground_state": ["The learned potential PET-MAD, first guess at the structure, which DFT may not use (24 atoms): 12 s on 4 vCPUs (AMD EPYC).", "r²SCAN single point, 5 runs (24 atoms): from 19 s (32 k-points, spin-polarised) to 55 s (320 k-points) on 4 vCPUs, summing to 2.7 min.", "r²SCAN relaxation (24 atoms, 160 k-points, 4 steps): 38 s on 4 vCPUs (AMD EPYC 9R45).", "r²SCAN single point with band energies (24 atoms, 160 k-points, bands at 84 k-points): 2.6 min on 4 vCPUs (Intel Xeon Platinum 8488C).", "Together these used 25 vCPU-minutes."]}}